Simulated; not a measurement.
{"formula": "Mn6Fe2Co", "space_group": "P2_1/m", "property": "magnetic ground state among collinear orders", "method": {"name": "r²SCAN", "program": "dft", "known_error": "On metals of V to Ni other than oxides and halides in our tests, it told rightly whether a magnet has a net moment or is an antiferromagnet in 82 of 96, made strong magnets' net moments 14% too large on average, and gave moments to 13 of 22 that have no magnetic order. Its competing phases and elements may have used any of our builds. Put on one zero, their energies agreed within 0.13 meV per atom in nine of ten, but about one magnetic run in fifty ended in another state."}, "notes": ["The moments are spins alone, and a site's is that within a sphere whose radius is about 0.4 of its atom's shortest bond.", "A label such as Mn1 counts that element's sites, in the structure's order.", "r²SCAN puts the magnetic metals Cr, Fe and Co too low in energy beside many of their compounds, so one that has been made can seem unstable, most of all where that element is among its competing phases.", "Plain r²SCAN's moments in the antiferromagnetic metals that we tested were about right where the measured ones are large, but 1 to 2 μB too high where those are about 2 μB or less. Plain r²SCAN also gives moments, small or large, to many metals that have no magnetic order.", "r²SCAN's large moments on Mn made several metals' volumes over 5% too large in our tests."], "caution": "Some of these results are doubtful; see the notes after them.", "values": {"magnetic_order": "antiferromagnetic", "kind_of_order_is_decided_in_this_method": true, "net_moment_μB_per_formula_unit": 0.0, "site_moments_μB": {"Mn1": [3.39, -3.39], "Mn3": [3.38, -3.38], "Mn2": [3.39, -3.39], "Mn6": [3.54, -3.54], "Mn5": [3.57, -3.57], "Mn4": [3.44, -3.44], "Fe1": [2.68, -2.68], "Fe2": [2.87, -2.87], "Co": [1.31, -1.31]}, "list_of_orders": [{"order": "spins opposed in all of the Mn2–Mn3 pairs at 2.42 Å, none of the Fe1–Fe2 pairs at 2.50 Å and none of the Co–Fe2 pairs at 2.50 Å (1.6 μB on Co)", "energy_meV_per_magnetic_atom": -143}, {"order": "spins opposed in all of the Mn2–Mn3 pairs at 2.42 Å, none of the Fe1–Fe2 pairs at 2.50 Å and all of the Co–Fe2 pairs at 2.50 Å", "energy_meV_per_magnetic_atom": -101}, {"order": "the ground state's order (spins opposed in none of the Mn2–Mn3 pairs at 2.42 Å, none of the Fe1–Fe2 pairs at 2.50 Å and all of the Co–Fe2 pairs at 2.50 Å)", "energy_meV_per_magnetic_atom": -89}, {"order": "parallel spins (1.8 μB on Co)", "energy_meV_per_magnetic_atom": 0}, {"order": "Fe opposed to Mn and Co (spins opposed in none of the Mn2–Mn3 pairs at 2.42 Å, none of the Fe1–Fe2 pairs at 2.50 Å and all of the Co–Fe2 pairs at 2.50 Å) (1.6 μB on Co)", "energy_meV_per_magnetic_atom": 74}, {"order": "Fe and Co opposed to Mn", "energy_meV_per_magnetic_atom": 138}]}, "structure": {"cell": {"a": 8.142, "b": 3.723, "c": 7.962, "beta": 103.99}, "sites": [["Mn", "2e", 0.0881, 0.25, 0.2688], ["Mn", "2e", 0.0916, 0.25, 0.6096], ["Mn", "2e", 0.0822, 0.25, 0.9458], ["Mn", "2e", 0.2539, -0.25, 0.5003], ["Mn", "2e", 0.413, 0.25, 0.3848], ["Mn", "2e", 0.5949, -0.25, -0.0566], ["Fe", "2e", 0.4223, 0.25, 0.7291], ["Fe", "2e", 0.7456, 0.25, 0.1667], ["Co", "2e", 0.7509, 0.25, 0.8253]], "relaxed_in": "r²SCAN", "starting_structure": "a calculated one from the Alexandria database"}, "ground_state": {"method": "r²SCAN", "program": "dft", "energy_above_hull_meV_per_atom": 132}, "notes_on_the_results": {"notes": ["By their coarse meshes of k-points, the list's energies can be several meV off.", "The crystal's relaxation moved far from the starting structure.", "Spins are parallel out to 2.49 Å, and opposed in all of the Mn2–Mn4 pairs at 2.55 Å and in none of the Co–Mn6 pairs at 2.56 Å.", "This is the lowest state found from 67 collinear starts. The list's distances and energies, per Mn or Fe or Co atom, are from rougher runs with fewer k-points, on one structure from earlier in the search, far from the final one. With the two compared states relaxed and with the full k-points, this state lies 68 meV per Mn or Fe or Co atom below the state that parallel spins led to. The order that is lowest in the list ends 6.9 meV per Mn or Fe or Co atom above this one. Some spins of a parallel start turned over by themselves, so there is no relaxed parallel state to compare with. The list leaves out further states, from −64 up."]}}